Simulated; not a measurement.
{"formula": "BaZnGaF7", "space_group": "P2_1/c", "property": "doping limits", "method": {"name": "r²SCAN supercells of the charged native defects, at one k-point, corrected for their size, and set against HSE06's band edges", "program": "VASP 6.6.1, with our DFT code for the band edges and the permittivity, and pydefect 0.10.1 for the correction", "known_error": "Where two crystals' limits differed by 0.75 eV or more, the one with the lower value had reached the higher measured carrier density in 26 of 26 p-type pairs, mostly against three oxides, and 36 of 47 n-type ones, and in wide gaps the limits can be too hopeful by 0.7 eV or more."}, "notes": ["The limits are from vacancies of Ba, Zn, Ga and F; the vacancy of a whole GaF₆ ion; interstitial Ba, Zn, Ga and F; the antisites F on Ba, F on Zn, F on Ga, Ba on F, Zn on F, Ga on F, Ga on Ba, Ga on Zn and Zn on Ga. Of the sites of F, only three were calculated. Net charges are in brackets, with any spin. With its electrons paired, each is taken at its usual charges, or, if it has none, at growing charges of both signs, up to one that is too great for it, and beyond 4 only as far as its ions' full charges lead. Unpaired electrons are tried where one of those states has a level for them. A listed state needn't be the defect's stable one anywhere in the gap, and at a high charge may include carriers that the host traps beside it. No molecular ion was calculated as an interstitial. The supercell has 80 atoms, and its images lie 10.1 Å apart. There, at one mean-value k-point, away from Γ, VASP relaxed 139 defect structures with PBEsol, and then, with r²SCAN, each defect's best at each charge that it held. A relaxation stops, often at its first step in the second functional, once it is predicted to gain under 4 meV more in the first or 8 meV in the second, and that gain is counted. One that runs out of steps may have up to 50 meV left. The size correction (after Kumagai and Oba) uses a static permittivity of 8.1 to 10.3 by axis.", "A limit is the Fermi level at which the first of these native defects costs nothing, and says nothing of whether a dopant dissolves or is shallow. The growth may be as rich in F as the element is at 0 K, and isn't limited by the hot gas.", "The remaining notes are on the crystal's structure and ground state.", "The gap of a halide in r²SCAN is typically 25 to 35% too narrow, by our tests."], "caution": "Some of these results are doubtful; see the notes after them.", "values": {"host_band_gap_eV": 7.4, "p_type_limit_above_valence_band_eV": 0.74, "n_type_limit_below_conduction_band_eV": 1.48, "growth_for_these_limits": "the best for each doping", "are_only_lower_bounds": true}, "structure": {"cell": {"a": 5.381, "b": 10.792, "c": 9.053, "beta": 94.91}, "sites": [["Ba", "4e", 0.2221, 0.1682, 0.0406], ["Zn", "4e", 0.1825, 0.5631, 0.1145], ["Ga", "4e", 0.31, 0.6204, 0.7388], ["F", "4e", 0.0152, 0.5209, 0.7254], ["F", "4e", 0.1106, 0.7329, 0.2096], ["F", "4e", 0.1509, 0.095, 0.5018], ["F", "4e", 0.2886, 0.5919, 0.5304], ["F", "4e", 0.3327, 0.6511, 0.9431], ["F", "4e", 0.4007, 0.2112, 0.7798], ["F", "4e", 0.4997, 0.5294, 0.2376]], "relaxed_in": "r²SCAN", "starting_structure": "a measured one from the Crystallography Open Database"}, "ground_state": {"method": "r²SCAN", "program": "our DFT code", "energy_above_hull_meV_per_atom": 0, "magnetic_order": "none"}, "notes_on_the_results": {"notes": ["Aligned by the mean electrostatic potential, HSE06's valence-band top lies 1.32 eV below r²SCAN's, and its conduction-band bottom 0.46 eV above r²SCAN's, whose gap is 5.62 eV with the supercell's settings. The chemical potentials are bounded by the crystal's competing phases, calculated in our DFT code with r²SCAN at 0 K. Any lower form of its own formula is ignored.", "p-type limit: 0.74 eV, counted from the valence-band top into the gap. With the Fermi level there, Ga on Zn (+) costs nothing. This is in the growth that favours p-type doping most, with chemical potentials, counted from the elements at 0 K, of −12.84 eV for Ba, −7.81 eV for Zn, −11.86 eV for Ga and 0.00 eV for F, in equilibrium with F₂, solid BaGaF₅ from the Materials Project and solid BaZn₂F₇ (structure by analogy). The limit depends on how stable solid BaZn₂F₇ really is, for which only a predicted structure was used.", "In that growth, with the Fermi level at the valence-band top, the formation energies, in the order in which the donors would pin it, are −0.74 eV for Ga on Zn (+), 0.10 eV for the F vacancy (+), 0.49 eV for interstitial Zn (2+), 0.30 eV for interstitial F (+), 1.32 eV for the GaF₆ vacancy (3+), 1.40 eV for Zn on F (3+), 2.14 eV for Ga on F (4+), 1.72 eV for interstitial Ga (3+), 2.22 eV for Ba on F (3+), 3.68 eV for interstitial Ba (2+), 1.96 eV for Ga on Ba (+), 6.09 eV for Ga on F (3+, spin 1/2), 5.72 eV for Zn on F (2+, spin 1/2), 6.18 eV for interstitial Ga (2+, spin 1/2), 6.76 eV for the GaF₆ vacancy (2+, spin 1/2), 7.89 eV for Ba on F (2+, spin 1/2), 8.55 eV for Ga on F (2+), 6.03 eV for interstitial Zn (+, spin 1/2), 8.83 eV for Zn on F (+), 9.58 eV for interstitial Ga (+), 12.87 eV for Ba on F (+) and 13.91 eV for Ga on F (+, spin 1/2). Ga on Zn (+) has 6 F at 1.87 to 1.93 Å, where Zn had 6 F at 1.99 to 2.08 Å.", "n-type limit: 1.48 eV, counted from the conduction-band bottom into the gap. With the Fermi level there, Zn on Ga (−) costs nothing. This is in the growth that favours n-type doping most, with chemical potentials, counted from the elements at 0 K, of −5.35 eV for Ba, −0.07 eV for Zn, 0.00 eV for Ga and −3.87 eV for F, in equilibrium with elemental Ga, solid BaGaF₅ from the Materials Project and solid GaF₃ from the Materials Project.", "In that growth, with the Fermi level at the conduction-band bottom, the formation energies, in the order in which the acceptors would pin it, are −1.48 eV for Zn on Ga (−), −2.53 eV for the Ba vacancy (2−), −1.23 eV for Ga on Ba (−), −1.96 eV for the Zn vacancy (2−), −0.70 eV for the F vacancy (−), −2.02 eV for F on Ba (3−), −2.01 eV for the Ga vacancy (3−), −1.42 eV for F on Zn (3−), −0.10 eV for interstitial F (−), 0.12 eV for Ga on Zn (−), 2.42 eV for Ga on F (4−), 1.39 eV for Ga on F (2−), 2.63 eV for F on Ga (3−, spin 1/2), 1.96 eV for F on Ba (2−, spin 1/2), 2.69 eV for the Ga vacancy (2−, spin 1/2), 2.82 eV for F on Zn (2−, spin 1/2), 4.66 eV for Ba on F (3−), 2.07 eV for Zn on F (−), 2.51 eV for Ga on F (−, spin 1/2), 3.26 eV for the Zn vacancy (−, spin 1/2), 6.68 eV for F on Ga (2−), 5.03 eV for Ba on F (−), 7.24 eV for F on Ba (−, spin 1), 7.30 eV for F on Zn (−) and 11.87 eV for F on Ga (−, spin 1/2). Where a defect costs more at a greater charge, by these energies it never takes that charge with the Fermi level in the gap. For a lower form of F on Zn (3−), F on Ga (4−) and a lower form of Ga on F (4−) there is only a rough estimate from PBEsol, by which each would pin the Fermi level later. Zn on Ga (−) has 6 F at 1.97 to 2.07 Å, where Ga had 6 F at 1.86 to 1.92 Å.", "HSE06 often falls short in a gap this wide. DD-RSH-CAM, a hybrid whose exact exchange follows the crystal's screening in r²SCAN, puts the band edges 11.6 eV apart, by our DFT code and without spin–orbit coupling. With its edges in place of HSE06's, the same defects would give a p-type limit of 3.83 eV and an n-type limit of 2.58 eV. That can't be trusted across so large a difference, but the limits from HSE06 are probably too hopeful.", "F on Ba (+), F on Zn (+), F on Ga (2+), F on Ga (+) and the Ba vacancy (−) are left out, since each doesn't hold that charge here, and takes electrons from the valence band or from distant atoms. Ba on F (2−), Zn on F (3−), Zn on F (2−) and Ga on F (3−) are left out, since each doesn't hold that charge here, and gives electrons to the conduction band or to distant atoms. Whether a defect holds a charge was tested only in PBEsol or r²SCAN, so a state that is left out might be held with the Fermi level between r²SCAN's band edge and HSE06's. The p-type limit lies beyond r²SCAN's own band edge, so such a state could pin the Fermi level sooner. One of the runs for each of F on Ga (2+), Ga on F (4+), F on Ba (−, spin 1), F on Ga (4−) and Ga on F (2−) gave no usable energy, so a cheaper form may have been missed.", "A self-trapped hole in the perfect crystal, which isn't counted here, costs nothing with the Fermi level 1.51 eV above the valence-band top, so by this method it pins the Fermi level there first."]}, "run_times": {"this_property": ["Our DFT code, r²SCAN single point (40 atoms, 24 k-points): 7 s on 16 vCPUs (AMD EPYC 9R45).", "Our DFT code, HSE06 single point with band energies (40 atoms, 12 k-points, bands at 1 k-point): 6.2 min on 16 vCPUs (Intel Xeon).", "Our DFT code, r²SCAN single point with band energies (40 atoms, 40 k-points, bands at 4 k-points): 14 s on 16 vCPUs (AMD EPYC).", "Our DFT code, r²SCAN DFPT Γ-point phonons, permittivity and Born charges with their ground state (40 atoms, 24 k-points, further k-points of its own for the field's response): 2.0 min on 16 vCPUs (AMD EPYC).", "pydefect, finite-size charge corrections, 182 runs: 2 to 4 s each on 4 vCPUs, summing to 6.8 min.", "Our DFT code, r²SCAN DFPT permittivity and Born charges with their ground state (40 atoms, 24 k-points, further k-points of its own for the field's response): 61 s on 16 vCPUs (AMD EPYC).", "Our DFT code, RPA@r²SCAN dielectric matrix at one q-point with its ground state (40 atoms, 2 k-points, 2,185 empty bands, 100 eV screening cutoff): 2.8 min on 16 vCPUs (Intel Xeon).", "Our DFT code, DD-RSH-CAM single point (40 atoms, 12 k-points): 4.3 min on 16 vCPUs (Intel Xeon).", "Our DFT code, DD-RSH-CAM's screened stand-in single point with band energies (40 atoms, 12 k-points, bands at 1 k-point): 6.5 min on 16 vCPUs (Intel Xeon).", "Its runs, timed or not, include those on the perfect crystal, and any on an element, but not those behind its hull of competing phases."]}}